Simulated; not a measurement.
{"formula": "Na2CePuBr8", "space_group": "P2/m", "property": "a calculation that gave no result", "of": {"calculation": "a fit to the energies of spin orders", "settings": {"transition": "Curie"}}, "method": {"name": "a fit to the energies of spin orders, for the crystal as relaxed in r²SCAN+U (U = 1 eV on Ce and 1 eV on Pu)", "program": "The DFT code for the ground state"}, "notes": ["The remaining notes are on the crystal's structure and ground state.", "In our tests on UO₂, CeO₂ and CeF₃, the gap in r²SCAN+U was about 1 to 3 eV too narrow (against the measured gaps in Chen and Kaltsoyannis, J. Phys. Chem. C 126, 11426, 2022; Lukens et al., Chemical Science, 2023; and Itoh et al., Journal of Luminescence, 2009).", "r²SCAN+U can choose the wrong magnetic order, or give one to a crystal that really has none."], "caution": "The crystal's structure or ground state is in some doubt; see the notes after the results.", "structure": {"cell": {"a": 6.69, "b": 8.901, "c": 7.002, "beta": 92.75}, "sites": [["Na", "2i", 0, 0.2512, 0], ["Ce", "1g", 0.5, 0, 0.5], ["Pu", "1h", 0.5, 0.5, 0.5], ["Br", "2m", 0.2342, 0, 0.1667], ["Br", "2n", 0.2365, 0.5, 0.1709], ["Br", "4o", 0.2708, 0.2526, 0.6574]], "relaxed_in": "r²SCAN+U (U = 1 eV on Ce and 1 eV on Pu)", "starting_structure": "a calculated one from the Alexandria database"}, "ground_state": {"method": "r²SCAN+U", "program": "dft", "energy_above_hull_meV_per_atom": 29, "magnetic_order": "ferromagnetic", "kind_of_order_is_decided_in_this_method": false}, "notes_on_the_results": {"notes": ["The calculation in r²SCAN+U (U = 1 eV on Ce and 1 eV on Pu) gave no ordering temperature. The couplings were to be fitted to the energies of collinear orders. 14 runs were made, in cells of up to 24 atoms, of which 3 are left out, for moments that changed their sizes or directions. The k-meshes have 12 to 24 points. That leaves too few to fix the couplings, so there are no values. Spins that turn over or change size with their order don't follow a Heisenberg model.", "The remaining notes are on the crystal's structure and ground state.", "The ground state's moments on plutonium are the spins alone, without the orbital moments that spin–orbit coupling brings. The real moments on plutonium, and their order, may be quite different, or they may vanish.", "The magnetic order is undecided, since the lowest states are too close to rank with confidence.", "The magnetic order is in doubt, since the runs that ranked the orders may have filled the orbitals differently."]}, "run_times": {"this_calculation": ["r²SCAN+U single point, 12 runs (24 atoms, 12 k-points, spin-polarised): 36 s to 13 min each on 16 vCPUs, summing to 41 min.", "r²SCAN+U single point, 2 runs (12 atoms, 24 k-points, spin-polarised): 2.1 to 2.8 min each on 4 vCPUs (Intel Xeon).", "r²SCAN+U single point, with its SCF unconverged (24 atoms, 12 k-points, spin-polarised): 62 s on 16 vCPUs (AMD EPYC).", "Together these used 12 vCPU-hours."]}}